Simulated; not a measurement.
{"formula": "KLiSrBr4", "space_group": "P2_1/m", "property": "relaxed structure and formation energy", "method": {"name": "r²SCAN+rVV10", "program": "dft"}, "notes": ["A learned potential took the relaxation's first steps, and DFT finished it. No distortion of lower symmetry was looked for, except any that an order of spins or orbitals brings, so the crystal may be unstable against one.", "The hull is built from a list of measured and predicted phases of these elements, in the same method. Most of those were relaxed by a learned potential and then loosely by DFT, which in a few left the potential's cell as it was.", "A label such as Br1 counts that element's sites, in the structure's order.", "The formation energy is relative to bcc K, bcc Li, fcc Sr (ferromagnetic in r²SCAN+rVV10, unlike the real metal; the moments lower that metal by about 8 meV per Sr atom) and solid Br₂.", "Our list of phases has no other structure of this formula, so none was compared.", "The gap of a halide in r²SCAN+rVV10 is typically 25 to 35% too narrow, by our tests."], "structure": {"cell": {"a": 7.088, "b": 7.183, "c": 8.843, "beta": 108.42}, "sites": [["K", "2e", 0.2508, 0.25, 0.4399], ["Li", "2e", 0.7302, 0.25, 0.808], ["Sr", "2e", 0.2716, 0.25, 0.943], ["Br", "2e", 0.9296, 0.25, 0.6301], ["Br", "2e", 0.9354, 0.25, 0.0895], ["Br", "4f", 0.4886, 0.5054, 0.7675]], "relaxed_in": "r²SCAN+rVV10", "before_relaxation": {"source": "a calculated one from the Alexandria database", "space_group": "P2_1/m", "cell": {"a": 7.276, "b": 7.445, "c": 9.085, "beta": 108.01}, "sites": [["K", "2e", 0.2424, 0.25, 0.4393], ["Li", "2e", 0.7378, 0.25, 0.8149], ["Sr", "2e", 0.2789, 0.25, 0.9458], ["Br", "2e", 0.9424, 0.25, 0.643], ["Br", "2e", 0.9489, 0.25, 0.0883], ["Br", "4f", 0.4965, 0.5015, 0.7751]]}}, "values": {"formation_energy_eV_per_atom": -2.073, "energy_above_hull_meV_per_atom": 39, "cohesive_energy_eV_per_atom": 3.56, "band_gap_eV": 4.81, "gap_is_direct": true, "least_direct_gap_eV": 4.81, "density_g_per_cm3": 3.52, "volume_Å3_per_atom": 30.51, "magnetic_order": "none", "dimensions_of_bonding": 3, "is_polar": false, "nearest_neighbours_Å": {"Li–Br": 2.42, "Sr–Br": 3.05, "K–Br": 3.2}, "neighbours": {"K": "8 Br at 3.20 to 3.80 Å", "Li": "4 Br (1 at 2.42, 1 at 2.45 and 2 at 2.46 Å) [LiBr₄ tetrahedron, angles 97 to 115°]", "Sr": "8 Br (6 at 3.05 to 3.13 and 2 at 3.86 Å) and 2 Li at 3.64 and 3.80 Å [1 more Br at 4.47 Å]", "Br1": "1 Li at 2.42 Å, 1 Sr at 3.05 Å and 3 K (1 at 3.23 and 2 at 3.80 Å)", "Br2": "1 Li at 2.45 Å, 3 Sr (1 at 3.05 and 2 at 3.86 Å) and 1 K at 3.20 Å", "Br3": "1 Li at 2.46 Å, 2 Sr at 3.11 and 3.13 Å and 2 K at 3.39 and 3.46 Å"}, "shortest_distances_of_other_pairs_Å": {"K–Li": 3.89}, "lowest_mixture_of_other_formulas": [{"formula": "KSr2Br5", "space_group": "P2_1/c", "share_of_atoms": 0.571, "formation_energy_eV_per_atom": -2.334, "structure_is_from": "the Materials Project"}, {"formula": "LiBr", "space_group": "Fm-3m", "share_of_atoms": 0.286, "formation_energy_eV_per_atom": -1.736, "structure_is_from": "the Materials Project"}, {"formula": "KBr", "space_group": "Fm-3m", "share_of_atoms": 0.143, "formation_energy_eV_per_atom": -1.979, "structure_is_from": "the Materials Project"}], "energy_above_that_mixture_meV_per_atom": 39}, "notes_on_the_results": {"notes": ["Through its 4 Br, Li shares edges with 4 Sr. Through its 8 Br, Sr shares edges with 4 Li and 4 Sr, and corners with 2 Sr. That count leaves out K.", "No moments survive from a start with parallel spins.", "The band gap is direct, at Γ."], "on_the_method": {"known_error": "On compounds with a large volume per atom in our tests, it missed measured formation enthalpies by 0.06 eV per atom and volumes by 1.7% on average. Its competing phases and elements may have used any of our builds. Put on one zero, their energies agreed within 0.13 meV per atom in nine of ten, but about one magnetic run in fifty ended in another state."}}, "run_times": {"relaxation_and_ground_state": ["The learned potential PET-MAD, first guess at the structure, which DFT may not use (14 atoms): 14 s on 4 vCPUs (Intel Xeon).", "r²SCAN+rVV10 single point (14 atoms, 24 k-points, spin-polarised): 8 s on 4 vCPUs (AMD EPYC).", "r²SCAN+rVV10 single point (14 atoms, 96 k-points): 10 s on 16 vCPUs (Intel Xeon).", "r²SCAN+rVV10 relaxation (14 atoms, 24 k-points, 6 steps): 14 s on 16 vCPUs (Intel Xeon).", "r²SCAN+rVV10 single point with band energies (14 atoms, 24 k-points, bands at 73 k-points): 12 s on 16 vCPUs (Intel Xeon).", "r²SCAN+rVV10 single point with band energies (14 atoms, 24 k-points, bands at 5 k-points): 13 s on 4 vCPUs (Intel Xeon).", "Together these used 12 vCPU-minutes."]}}